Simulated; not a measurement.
{"formula": "BaCaMgBi2", "space_group": "Cmc2_1", "property": "large polarons", "method": {"name": "r²SCAN+rVV10, by Fröhlich's model and Feynman's solution of it, from the band masses, the Born charges and the vibrations at Γ, with the response to a field in r²SCAN", "program": "dft", "known_error": "In our tests on six simple semiconductors and halides, the electrons' coupling lay within 20% of the value that follows from measurements in five (listed by Devreese, arXiv:cond-mat/0004497) and was half of it in CuCl (whose measured phonon we took from memory), and holes, edges of d or f bands and compounds of Pb, Bi or Po weren't tested."}, "notes": ["Spin–orbit coupling is left out. Where an edge is made of the levels of Bi, other than s levels, it can change that carrier's mass severalfold, and the other values change with the mass.", "Masses are in electron masses, at the polar phonons' energy from each band edge, and α is the Fröhlich coupling. The model leaves out short-range forces, which can trap a carrier whatever its α.", "Here k is in the reciprocal vectors of the cell that is given.", "The remaining notes are on the crystal's structure and ground state.", "Without spin–orbit coupling, the gap in r²SCAN+rVV10 of a compound of Pb, Bi or Po can be far wider than the real one, as it is in PbTe and Bi₂Te₃.", "With spin–orbit coupling a gap in r²SCAN+rVV10 is usually too narrow, so it needn't be nearer the real one than the gap without."], "caution": "Some of these results are doubtful; see the notes after them.", "structure": {"cell": {"a": 4.859, "b": 18.966, "c": 7.509}, "sites": [["Ba", "4a", 0, 0.1978, 0], ["Ca", "4a", 0, 0.0195, 0.2917], ["Mg", "4a", 0, 0.4067, 0.1185], ["Bi", "4a", 0, 0.1655, 0.5151], ["Bi", "4a", 0, 0.4406, 0.5102]], "relaxed_in": "r²SCAN+rVV10", "starting_structure": "a calculated one from the Open Quantum Materials Database"}, "values": {"electron_frohlich_coupling": 0.673, "electron_polaron_binding_meV": 11, "electron_polaron_mass_m_e": 0.33, "hole_frohlich_coupling": 0.553, "hole_polaron_binding_meV": 9.4, "hole_polaron_mass_m_e": 0.22, "mean_longitudinal_polar_phonon_meV": 17}, "ground_state": {"method": "r²SCAN+rVV10", "program": "dft", "energy_above_hull_meV_per_atom": 0, "magnetic_order": "none"}, "notes_on_the_results": {"notes": ["ε∞ is 10.74 and ε₀ is 18.2, and 1/ε∞ − 1/ε₀, as a mean over directions, is 0.0380. The longitudinal polar modes that screen most lie between 8 and 29 meV. One mean stands for them only roughly.", "Electrons, at the zone-boundary point k = (0, 1, 0): the conductivity mass is 0.28, and α uses ⟨√m⟩² = 0.35. Summed over the polar modes, α is 0.67, and with a mean phonon of 16 meV the length √(ħ/2mω) is 25.7 Å. The polaron is bound by 11.1 meV, and its mass is 0.33. With the band's anisotropy, the coupling is taken to add to the polaron's mass as α = 0.83 would in a round band. By direction and band, the masses run from about 0.13 to 0.82 or more, so one mass stands for them only roughly.", "Holes, at Γ: the conductivity mass is 0.19, and α uses ⟨√m⟩² = 0.26. Summed over the polar modes, α is 0.55, and with a mean phonon of 17 meV the length √(ħ/2mω) is 29.4 Å. The polaron is bound by 9.4 meV, and its mass is 0.22. With the band's anisotropy, the coupling is taken to add to the polaron's mass as α = 0.81 would in a round band. By direction and band, the masses run from about 0.075 to 0.69 or more, so one mass stands for them only roughly.", "With so narrow a calculated gap, ε∞ and a light band's mass can be far off, and the polarons' values with them.", "Spin–orbit coupling closes the gap in r²SCAN+rVV10, so these values, which leave it out, may be far off."]}, "run_times": {"this_property": ["r²SCAN+rVV10 finite-difference Γ-point phonons with their ground state (10 atoms, 144 k-points): 3.1 min on 16 vCPUs (AMD EPYC).", "r²SCAN DFPT permittivity and Born charges with their ground state (10 atoms, 144 k-points, 864-point k-mesh for the density and further k-points of its own for the field's response): 3.0 min on 16 vCPUs (AMD EPYC).", "r²SCAN+rVV10 single point with band energies, 2 runs (10 atoms, 80 k-points, bands at 56 k-points): 14 to 15 s each on 16 vCPUs (AMD EPYC).", "Together these used 1.8 vCPU-hours."]}}